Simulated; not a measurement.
{"material": "amorphous Zr₄₅Hf₃₆Mg₁₉ oxide", "family": "amorphous high-κ oxides", "design": {"base": "Zr", "second": "Hf", "second_percent": 36, "third": "Mg", "third_percent": 19, "fourth": null, "fourth_percent": 0, "nitrogen": 0}, "nominal_atomic_percent": {"Hf": 12.81, "Mg": 6.76, "O": 64.41, "Zr": 16.01}, "method": "The learned potential PET-MAD-S 1.6 cooled 6 melts of about 100 atoms (starting temperature 4300 to 4500 K) at 95 to 290 K/ps, with its pressure corrected to DFT's, to 45% of their starting temperature, and then to 300 K in a few ps. r²SCAN+rVV10 then relaxed each glass's atoms and volume at 0 K. Springs kept the hot anions from pairing. So fast a quench leaves more disorder than a real glass has, and the composition may really crystallise or unmix. VASP then calculated the cells in r²SCAN+rVV10 at one k-point, without spin. A cell counts as relaxed if no force is over 0.15 eV/Å. A learned potential proposes how the ions follow a strain or a field, and directions in which it slides are pinned. That can leave one cell's modulus a fifth too high. The moduli are Voigt's averages, an upper bound. Neighbours are counted within 1.32 times the cation's usual distance to its three nearest anions, and their means are over the cations. The mean bond length averages each kind of bond's median. The formation energy is from the elements' crystals and molecules, whose runs had their own cutoff and k-meshes, with no correction. The electrons' responses are plain r²SCAN's. The spectrum is of independent electrons on a finer mesh, with the empty bands raised by HSE06's shift. Tauc's line is fitted where α is 30,000 to 200,000 per cm, and no gap is given where it ends well below the cells' lowest transitions. The index is at 633 nm, from ε∞ in a finite field, with that spectrum's dispersion.", "check_against_measurements": {"summary": "Against measurements on dense films and bulk glasses of oxides and oxynitrides, this method's mean error, and its root-mean-square error in a change, were: density 1% low and 5% (45 cases); Young's modulus 18% low and 21% (29 cases); index 1% high and 3% (34 cases); dielectric constant κ 3% low and 37% (76 cases); Tauc gap 13% low and 23% (31 cases, and 1 with no value). Over amorphous materials of all sorts, they were 1% high and 2% for 50 bond lengths, and 1% high and 13% for 53 coordination numbers. No formation energy or thermal conductivity was compared.", "properties": {"density": {"bar": "met", "least_change_taken_as_resolved": "12%"}, "Young's modulus": {"bar": "missed, with an error in a change of 21% (23% among films), against a bar of 11% and 64% for predicting no change", "least_change_taken_as_resolved": "26%"}, "refractive index": {"bar": "missed, with an error in a change of 4.1% among films, against a bar of 3.5% and 19% for predicting no change", "least_change_taken_as_resolved": "7%"}, "dielectric constant κ": {"bar": "missed, with an error in a change of 37% (45% among films), against a bar of 15% and 90% for predicting no change", "least_change_taken_as_resolved": "57%"}, "Tauc gap": {"bar": "missed, with an error in a change of 23%, against a bar of 9% and 39% for predicting no change", "least_change_taken_as_resolved": "26%"}, "mean bond length": {"bar": "missed, with an error in a change of 2.7% among films, against a bar of 2% and 22% for predicting no change", "least_change_taken_as_resolved": "4%"}, "mean coordination number": {"bar": "missed, with an error in a change of 13% (15% among films), against a bar of 10% and 69% for predicting no change", "least_change_taken_as_resolved": "17%"}}}, "known_limit": "In the comparison with measurements, five of nine films with much La or Zr had a calculated κ of 1.6 to 1.8 times the measured one, though two of LaLuO₃ had a third too little. So a rise in κ that comes from adding either may not be real.", "density_g_per_cm3": {"mean": 6.73, "standard_error": 0.085, "cells": 6}, "youngs_modulus_gpa": {"mean": 145.429, "standard_error": 6.68, "cells": 5}, "refractive_index": {"mean": 2.097, "standard_error": 0.013, "cells": 4}, "static_dielectric_constant": {"mean": 22.019, "standard_error": 0.576, "cells": 4}, "tauc_gap_ev": {"mean": 5.217, "standard_error": 0.052, "cells": 4}, "mean_coordination": {"mean": 6.168, "standard_error": 0.077, "cells": 6}, "mean_bond_length_angstrom": {"mean": 2.107, "standard_error": 0.005, "cells": 6}, "formation_energy_ev_per_atom": {"mean": -3.58, "standard_error": 0.008, "cells": 6}, "reuss_lower_bound_on_youngs_modulus_gpa": 132.27, "neighbours": {"Hf": {"O": {"number": 6.195, "median_distance_angstrom": 2.097}}, "Mg": {"O": {"number": 5.317, "median_distance_angstrom": 2.043}}, "O": {"Hf": {"number": 1.233, "median_distance_angstrom": 2.097}, "Mg": {"number": 0.563, "median_distance_angstrom": 2.043}, "Zr": {"number": 1.615, "median_distance_angstrom": 2.136}}, "Zr": {"O": {"number": 6.51, "median_distance_angstrom": 2.136}}}, "spectrum": {"note": "Near and below the gap it includes the defect states that so fast a quench leaves.", "photon_energy_ev": [4.2, 4.7, 5.2, 5.7, 6.2, 6.7, 7.2, 7.7, 8.2], "epsilon_2": [0.0, 0.0, 0.02, 0.364, 1.289, 2.806, 4.12, 5.123, 5.509]}, "notes_on_the_results": {"remarks": ["1 of the 6 melts showed Bragg peaks at first, and ended amorphous only when cooled again, faster.", "Cell 6 gave no elastic constants. They came out unstable, which this method's noise can cause.", "HSE06's highest filled and lowest empty levels at Γ, which may be a defect's, lie 5.22, 5.16, 5.30, 5.03 eV apart in the cells. It puts the six levels on each side of the gap 1.13 eV further apart, on average, than r²SCAN does.", "Tauc's line is fitted to the cells' mean r²SCAN spectrum of independent electrons, raised by that much, where α is 30,000 to 200,000 cm⁻¹. α first reaches 10,000 cm⁻¹ at 5.45 eV and 100,000 cm⁻¹ at 6.05 eV.", "The cells' own indices are 2.063, 2.094, 2.113, 2.118, and those cells' mean density is 6.821 g/cm³."]}, "run_times": ["melt and quench on the learned potential PET-MAD-S 1.6 (with VASP's single points, to correct its pressure), 6 runs (98 to 101 atoms): 3,524 to 5,427 s each on 4 vCPUs (Intel Xeon).", "r²SCAN+rVV10 relaxation in VASP, 6 runs (98 to 101 atoms): 372 to 812 s each on 16 vCPUs (AMD EPYC, Intel Xeon).", "r²SCAN response to a field in VASP, 4 runs (99 to 101 atoms): 881 to 2,094 s each on 16 vCPUs (AMD EPYC, Intel Xeon).", "r²SCAN+rVV10 force constants in VASP, 4 runs (99 to 101 atoms): 530 to 881 s each on 16 vCPUs (AMD EPYC).", "r²SCAN+rVV10 elastic constants in VASP, 5 runs (98 to 101 atoms): 784 to 1,961 s each on 16 vCPUs (AMD EPYC, Intel Xeon).", "HSE06 levels in VASP, 4 runs (99 to 101 atoms): 182 to 380 s each on 16 vCPUs (AMD EPYC, Intel Xeon).", "r²SCAN optical spectrum in VASP, 4 runs (99 to 101 atoms): 463 to 851 s each on 16 vCPUs (AMD EPYC, Intel Xeon).", "r²SCAN+rVV10 elastic constants in VASP, with no result: 1,221 s on 16 vCPUs (AMD EPYC)."]}